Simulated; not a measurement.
{"material": "ZrO2 with Er on 18.8% of the cation sites and compensating vacancies on 4.69% of the O sites, stress-free", "wanted": "its permittivity, stiffness and piezoelectric constants", "series": ["ZrO2 with 6 X on cation sites and 3 anion vacancies, in a cell of 32 formula units, stress-free: the element X changes", "Fluorite oxides with 6 Er on cation sites and 3 anion vacancies, in a cell of 32 formula units, stress-free: the host changes", "ZrO2 with 2n Er on cation sites and n anion vacancies, in a cell of 32 formula units, stress-free: the number n changes"], "method": "Plane-wave PAW DFT in our DFT code, at 0 K, in a neutral periodic cell of 32 formula units, Zr26Er6O61, with a smooth cutoff centred at 570 eV (510 in HSE06). Structures were searched with the learned potential PET-MAD, and relaxed on the forces of r²SCAN+rVV10. The cations are in one fixed quasi-random arrangement. Vacancies and guest anions are on the lowest sites that a search of each stress-free phase found. The search for the tetragonal phase leans against forms in which Hf and Zr lose their eighth bond, so such a form can lie lower. The cell's edges are relaxed and its angles held, but for the monoclinic one. The 4f shell of Er is held in the core. Values in r²SCAN, PBEsol, LDA and HSE06 are each relaxed again in that functional, on its own lattice. Gaps are between the last filled and the first empty level on four k-points that include Γ, after a search for lower electronic states. Optical permittivities and Born charges are by perturbation theory, on k-points that our DFT code refines. The ions' harmonic response, the stiffness and the Berry phases are by finite differences on the k-point (¼, ¼, ¼), and in HSE06 on those four points.", "definitions": "Permittivities are relative and at fixed strain, stiffnesses are at fixed field, and piezoelectric constants are the proper ones. All are those of one domain, with no part from moving walls, hopping defects or a change of phase. Axes 1, 2 and 3 are x, y and z, which lie along or near each cell's a, b and c. In the polar phase a is the long axis, and c points along the polarisation as counted from the fluorite structure. The tetragonal phase has a cell like the fluorite's, and its fourfold axis is that of its largest shift, which is usually a. d33f is along c, with the plane across it clamped. A mean is a third of the trace. The effective polar frequency is that at which one vibration with all the Born charges' strength would give the ions' part of the permittivity. The shifts are means along axis 3, for a field or a strain along it, and linearity is tested only there. Coordinations are Hoppe's effective ones.", "known_errors": ["Mean errors of r²SCAN+rVV10 against measurements at room temperature, with marks that were set beforehand: monoclinic and polar fluorites' static permittivity, 17% on 4 values (mark 25%); bulk yttria-stabilised zirconia's static permittivity, 21% on 4 values (mark 20%) and 44% on 1 change with doping, which misses; doped tetragonal and cubic films' static permittivity, 41% on 6 values (mark 25%), which misses; yttria-stabilised zirconia's optical permittivity, 9% on 1 value (mark 10%).", "For HfO2 and its alloys alone, the sizes were off by these amounts: static permittivity −31 to +145% (8 values).", "For ZrO2 and its alloys alone, the sizes were off by these amounts: static permittivity −11 to +27% (6 values); optical permittivity +9% (1 value).", "Laboratories differ by up to about half on these permittivities. Stiffnesses, piezoelectric constants, strained films and uncompensated vacancies weren't checked against measurements.", "Against denser k-meshes, in one or two doped cells, the semilocal permittivities, stiffnesses and e33 moved by 0.2% at most, and the shears' e by under 2%, but the one k-point splits tetragonal HfO2's two equal principal values by up to 6%.", "In 16 polar cells VASP, along our DFT code's patterns of shifts, differed on average by 2.9% in the ions' part of ε33, 3.7% in e33 and 0.6% in C33.", "In 3 doped hafnias, the standard deviation between two or three quasi-random arrangements was 0 to 2% in the monoclinic phase's mean static permittivity, 1 to 5% in the polar one's, 18 to 39% in the tetragonal one's and 7 to 43% in e33.", "In 5 doped zirconias, the standard deviation between two or three quasi-random arrangements was 0 to 1% in the monoclinic phase's mean static permittivity, 1 to 10% in the polar one's, 2 to 7% in the tetragonal one's and 3 to 32% in e33."], "doubts": ["Some of these results are doubtful; see the notes after them."], "phases": {"polar orthorhombic (Pca2₁)": {"mean_static_permittivity": {"r²SCAN+rVV10": 29.8, "r²SCAN": 29.0, "PBEsol": 30.6, "HSE06": 27.4}, "static_permittivity_11_22_33": {"r²SCAN+rVV10": [22.5, 26.5, 40.3], "r²SCAN": [22.8, 27.2, 37.1], "PBEsol": [23.7, 28.3, 39.6], "HSE06": [22.2, 26.1, 33.9]}, "mean_optical_permittivity": {"r²SCAN+rVV10": 4.81, "r²SCAN": 4.79, "PBEsol": 5.24, "HSE06": 4.47}, "e33_C_per_m2": {"r²SCAN+rVV10": 0.05, "r²SCAN": 0.09, "PBEsol": 0.1, "HSE06": 0.14}, "e31_C_per_m2": {"r²SCAN+rVV10": 1.44, "r²SCAN": 0.71, "PBEsol": 1.32, "HSE06": 0.48}, "e32_C_per_m2": {"r²SCAN+rVV10": -0.16, "r²SCAN": -0.26, "PBEsol": -0.05, "HSE06": -0.22}, "e15_C_per_m2": {"r²SCAN+rVV10": 0.28, "r²SCAN": 0.23, "PBEsol": 0.28, "HSE06": 0.2}, "e24_C_per_m2": {"r²SCAN+rVV10": 0.87, "r²SCAN": 0.83, "PBEsol": 0.9, "HSE06": 0.76}, "d33_pm_per_V": {"r²SCAN+rVV10": -0.7, "r²SCAN": 0.1, "PBEsol": -0.6, "HSE06": 0.3}, "d31_pm_per_V": {"r²SCAN+rVV10": 6.9, "r²SCAN": 3.7, "PBEsol": 6.0, "HSE06": 2.5}, "d32_pm_per_V": {"r²SCAN+rVV10": -2.3, "r²SCAN": -1.8, "PBEsol": -1.8, "HSE06": -1.4}, "d15_pm_per_V": {"r²SCAN+rVV10": 6.0, "r²SCAN": 5.1, "PBEsol": 6.0, "HSE06": 4.5}, "d24_pm_per_V": {"r²SCAN+rVV10": 14.5, "r²SCAN": 13.9, "PBEsol": 15.8, "HSE06": 12.3}, "d33f_pm_per_V": {"r²SCAN+rVV10": 0.19, "r²SCAN": 0.3, "PBEsol": 0.28, "HSE06": 0.39}, "C11_C22_C33_GPa": {"r²SCAN+rVV10": [304, 382, 386], "r²SCAN": [299, 374, 379], "PBEsol": [296, 367, 372], "HSE06": [299, 379, 384]}, "C23_C13_C12_GPa": {"r²SCAN+rVV10": [132, 102, 125], "r²SCAN": [127, 96, 119], "PBEsol": [128, 101, 121], "HSE06": [126, 91, 116]}, "C44_C55_C66_GPa": {"r²SCAN+rVV10": [63, 55, 74], "r²SCAN": [63, 52, 73], "PBEsol": [59, 53, 71], "HSE06": [65, 53, 75]}, "Hill_bulk_and_shear_moduli_GPa": {"r²SCAN+rVV10": [196, 81], "r²SCAN": [190, 80], "PBEsol": [190, 77], "HSE06": [190, 82]}, "gap_eV": {"r²SCAN+rVV10": 3.9, "r²SCAN": 3.95, "PBEsol": 3.5, "HSE06": 5.04}, "lattice_constants_A": {"r²SCAN+rVV10": [5.236, 5.123, 5.159], "r²SCAN": [5.255, 5.134, 5.171], "PBEsol": [5.223, 5.111, 5.147], "HSE06": [5.243, 5.121, 5.158]}, "no_value": {"LDA": "It relaxed to a structure nearer to the tetragonal phase. It ended 0.21 Å rms from the pure tetragonal phase, with 1 atom over 0.7 Å from its sites, and 13% of the way to the polar phase."}, "what_explains_them_in_r²SCAN+rVV10": {"volume_per_cation_site_A3": 34.6, "density_g_per_cm3": 6.527, "by_element": {"Er": {"coordination": 6.5, "bond_A": 2.268, "bader_charge_e": 2.2, "mean_born_charge_e": 3.9, "shift_against_O_pm_per_MV_per_cm": 7.41, "shift_against_O_pm_per_percent_of_strain": -0.5}, "Zr": {"coordination": 6.5, "bond_A": 2.143, "bader_charge_e": 2.68, "mean_born_charge_e": 5.29, "shift_against_O_pm_per_MV_per_cm": 12.68, "shift_against_O_pm_per_percent_of_strain": -0.08}, "O": {"coordination": 3.4, "bond_A": 2.16, "bader_charge_e": -1.36, "mean_born_charge_e": -2.64}}, "largest_shear_stress_that_the_held_shape_leaves_GPa": 0.6, "anions'_mean_polar_shift_A": 0.176, "vacancies'_and_guest_anions'_sites": [{"what": "anion vacancy", "bonded_sites": ["Er", "Er", "Zr"], "nearest_dopant_A": 2.1, "nearest_vacancy_A": 2.9}, {"what": "anion vacancy", "bonded_sites": ["Er", "Er", "Zr"], "nearest_dopant_A": 2.1, "nearest_vacancy_A": 2.9}, {"what": "anion vacancy", "bonded_sites": ["Zr", "Zr", "Zr"], "nearest_dopant_A": 4.3, "nearest_vacancy_A": 5.1}], "effective_polar_frequency_per_cm": 257, "ions'_part_of_the_permittivity_33": {"linear": 35.5, "between fields of ±1 MV/cm": 239.5}, "with_the_ions_clamped": {"e33_C_per_m2": 0.41, "C33_GPa": 425}, "ions'_part_of_e33_C_per_m2": {"linear": -0.36, "between strains of ±0.5%": -0.37}}}, "tetragonal (P4₂/nmc)": {"mean_static_permittivity": {"r²SCAN+rVV10": 32.4, "r²SCAN": 32.1, "PBEsol": 35.1, "LDA": 30.9, "HSE06": 30.5}, "static_permittivity's_principal_values": {"r²SCAN+rVV10": [30.2, 32.8, 34.2], "r²SCAN": [29.2, 31.3, 35.7], "PBEsol": [32.7, 35.3, 37.3], "LDA": [28.5, 29.8, 34.3], "HSE06": [28.0, 30.6, 32.9]}, "mean_optical_permittivity": {"r²SCAN+rVV10": 4.88, "r²SCAN": 4.85, "PBEsol": 5.32, "LDA": 5.32, "HSE06": 4.52}, "Hill_bulk_and_shear_moduli_GPa": {"r²SCAN+rVV10": [188, 70]}, "gap_eV": {"r²SCAN+rVV10": 4.27, "r²SCAN": 4.28, "PBEsol": 3.76, "LDA": 3.73, "HSE06": 5.43}, "lattice_constants_A": {"r²SCAN+rVV10": [5.142, 5.135, 5.137], "r²SCAN": [5.159, 5.153, 5.154], "PBEsol": [5.127, 5.121, 5.124], "LDA": [5.081, 5.077, 5.08], "HSE06": [5.145, 5.139, 5.141]}, "share_of_Hf_and_Zr_with_eight_bonds_of_those_that_vacancies_allow": {"r²SCAN+rVV10": 0.8, "r²SCAN": 0.49, "PBEsol": 0.74, "LDA": 0.74, "HSE06": 0.43}, "note": "In r²SCAN+rVV10 it's nearer to the cubic phase than to the tetragonal one.", "what_explains_them_in_r²SCAN+rVV10": {"volume_per_cation_site_A3": 33.91, "density_g_per_cm3": 6.659, "by_element": {"Er": {"coordination": 7.8, "bond_A": 2.314, "bader_charge_e": 2.23, "mean_born_charge_e": 3.96, "shift_against_O_pm_per_MV_per_cm": 1.06}, "Zr": {"coordination": 6.8, "bond_A": 2.156, "bader_charge_e": 2.69, "mean_born_charge_e": 5.36, "shift_against_O_pm_per_MV_per_cm": 1.1}, "O": {"coordination": 3.6, "bond_A": 2.18, "bader_charge_e": -1.36, "mean_born_charge_e": -2.67}}, "largest_shear_stress_that_the_held_shape_leaves_GPa": 0.4, "anions'_mean_tetragonal_shift_along_a_b_c_A": [0.08, 0.09, 0.06], "vacancies'_and_guest_anions'_sites": [{"what": "anion vacancy", "bonded_sites": ["Zr", "Zr", "Zr", "Zr"], "nearest_dopant_A": 4.3, "nearest_vacancy_A": 5.7}, {"what": "anion vacancy", "bonded_sites": ["Zr", "Zr", "Zr", "Zr"], "nearest_dopant_A": 4.3, "nearest_vacancy_A": 5.7}, {"what": "anion vacancy", "bonded_sites": ["Zr", "Zr", "Zr", "Zr"], "nearest_dopant_A": 4.3, "nearest_vacancy_A": 5.7}], "effective_polar_frequency_per_cm": 248, "ions'_part_of_the_permittivity_33": {"linear": 27.8, "between fields of ±1 MV/cm": 28.1}}}, "monoclinic (P2₁/c)": {"mean_static_permittivity": {"r²SCAN+rVV10": 18.6, "r²SCAN": 19.0, "PBEsol": 19.4, "LDA": 18.3, "HSE06": 18.4}, "static_permittivity's_principal_values": {"r²SCAN+rVV10": [16.4, 19.1, 20.2], "r²SCAN": [16.8, 19.5, 20.7], "PBEsol": [17.1, 19.9, 21.2], "LDA": [16.3, 18.7, 20.0], "HSE06": [16.3, 18.8, 19.9]}, "mean_optical_permittivity": {"r²SCAN+rVV10": 4.64, "r²SCAN": 4.6, "PBEsol": 5.02, "LDA": 5.02, "HSE06": 4.29}, "Hill_bulk_and_shear_moduli_GPa": {"r²SCAN+rVV10": [173, 82]}, "gap_eV": {"r²SCAN+rVV10": 4.01, "r²SCAN": 4.04, "PBEsol": 3.56, "LDA": 3.53, "HSE06": 5.19}, "lattice_constants_A": {"r²SCAN+rVV10": [5.336, 5.198, 5.232], "r²SCAN": [5.361, 5.217, 5.241], "PBEsol": [5.332, 5.195, 5.222], "LDA": [5.279, 5.151, 5.183], "HSE06": [5.353, 5.213, 5.225]}, "what_explains_them_in_r²SCAN+rVV10": {"angles_deg": [90.0, 90.0, 98.5], "volume_per_cation_site_A3": 35.88, "density_g_per_cm3": 6.292, "by_element": {"Er": {"coordination": 6.6, "bond_A": 2.269, "bader_charge_e": 2.21, "mean_born_charge_e": 3.88, "shift_against_O_pm_per_MV_per_cm": 0.58}, "Zr": {"coordination": 6.4, "bond_A": 2.131, "bader_charge_e": 2.67, "mean_born_charge_e": 5.19, "shift_against_O_pm_per_MV_per_cm": 0.57}, "O": {"coordination": 3.4, "bond_A": 2.15, "bader_charge_e": -1.35, "mean_born_charge_e": -2.59}}, "largest_shear_stress_that_the_held_shape_leaves_GPa": 0.9, "vacancies'_and_guest_anions'_sites": [{"what": "anion vacancy", "bonded_sites": ["Er", "Er", "Zr"], "nearest_dopant_A": 2.0, "nearest_vacancy_A": 5.5}, {"what": "anion vacancy", "bonded_sites": ["Zr", "Zr", "Zr"], "nearest_dopant_A": 3.8, "nearest_vacancy_A": 5.2}, {"what": "anion vacancy", "bonded_sites": ["Zr", "Zr", "Zr"], "nearest_dopant_A": 3.6, "nearest_vacancy_A": 5.2}], "effective_polar_frequency_per_cm": 337, "ions'_part_of_the_permittivity_33": {"linear": 14.3, "between fields of ±1 MV/cm": 14.4}}}}, "changes": {"from": "ZrO2, stress-free", "the polar phase's mean static permittivity": {"r²SCAN+rVV10": 4.8, "r²SCAN": 3.2, "PBEsol": 4.2, "HSE06": 2.6, "methods_agree_on_the_sign": "yes"}, "the polar phase's e33, in C/m²": {"r²SCAN+rVV10": 1.71, "r²SCAN": 1.57, "PBEsol": 1.66, "HSE06": 1.55, "methods_agree_on_the_sign": "yes"}, "the polar phase's d33 with its plane clamped, in pm/V": {"r²SCAN+rVV10": 4.62, "r²SCAN": 4.2, "PBEsol": 4.57, "HSE06": 3.95, "methods_agree_on_the_sign": "yes"}, "the tetragonal phase's mean static permittivity": {"r²SCAN+rVV10": -16.3, "r²SCAN": -24.7, "PBEsol": -16.4, "LDA": -9.3, "HSE06": -21.8, "methods_agree_on_the_sign": "yes"}, "the monoclinic phase's mean static permittivity": {"r²SCAN+rVV10": -1.2, "r²SCAN": -1.1, "PBEsol": -1.2, "LDA": -1.2, "HSE06": -0.8, "methods_agree_on_the_sign": "yes"}}, "r²SCAN+rVV10_structure_of_the_polar_phase": {"cell_A": [[10.472, 0.0, 0.0], [0.0, 10.246, 0.0], [0.0, 0.0, 10.318]], "fractional_positions": {"Er": "0.9875 0.0035 0.9977; 0.7681 0.4680 0.7534; 0.4826 0.7714 0.7385; 0.4919 0.4860 0.4816; 0.4935 0.2448 0.2452; 0.2712 0.4925 0.7461", "Zr": "0.9923 0.9948 0.5117; 0.0148 0.7493 0.7555; 0.0184 0.7612 0.2554; 0.9820 0.4928 0.0067; 0.9828 0.4884 0.5071; 0.0227 0.2566 0.7588; 0.0073 0.2573 0.2506; 0.7599 0.9889 0.7455; 0.7692 0.9955 0.2550; 0.7462 0.7694 0.0138; 0.7640 0.7500 0.4851; 0.7557 0.4868 0.2569; 0.7325 0.2577 0.0075; 0.7322 0.2491 0.4987; 0.4908 0.9923 0.9925; 0.5140 0.9893 0.4825; 0.5122 0.7557 0.2401; 0.4885 0.4910 0.0002; 0.5129 0.2535 0.7558; 0.2446 0.9942 0.7592; 0.2638 0.9956 0.2570; 0.2307 0.7615 0.0030; 0.2402 0.7648 0.5016; 0.2588 0.5046 0.2408; 0.2354 0.2676 0.0104; 0.2334 0.2663 0.4858", "O": "0.8565 0.8541 0.8698; 0.8958 0.8534 0.6216; 0.8773 0.8681 0.3752; 0.8832 0.8574 0.1310; 0.9135 0.6008 0.8460; 0.8178 0.5932 0.5885; 0.9142 0.6130 0.3481; 0.8193 0.5998 0.0908; 0.8768 0.3412 0.8861; 0.8886 0.3433 0.6256; 0.8593 0.3640 0.3808; 0.8806 0.3669 0.1325; 0.9260 0.0892 0.8061; 0.8233 0.0848 0.5751; 0.9187 0.1077 0.3474; 0.8251 0.1097 0.1019; 0.6140 0.8754 0.8744; 0.6406 0.8469 0.6122; 0.6283 0.8703 0.3643; 0.6397 0.8991 0.1231; 0.6558 0.6256 0.3676; 0.5802 0.6586 0.0745; 0.6180 0.3806 0.8806; 0.6314 0.3731 0.6205; 0.6205 0.3661 0.3680; 0.6319 0.3951 0.1237; 0.6778 0.1421 0.8406; 0.5797 0.1247 0.6057; 0.6498 0.1174 0.3565; 0.5749 0.1491 0.0729; 0.3516 0.8647 0.8756; 0.3746 0.9168 0.6127; 0.3747 0.8574 0.3677; 0.3897 0.8657 0.1206; 0.4729 0.5833 0.8230; 0.3661 0.6379 0.5877; 0.4233 0.5988 0.3051; 0.3237 0.6022 0.0664; 0.3708 0.3522 0.8773; 0.3803 0.3291 0.6162; 0.3501 0.3759 0.3681; 0.3751 0.3709 0.1211; 0.4182 0.0929 0.8275; 0.3896 0.1123 0.3924; 0.3337 0.1106 0.1081; 0.1110 0.8873 0.8728; 0.1364 0.8777 0.6308; 0.1197 0.8976 0.3821; 0.1395 0.8927 0.1336; 0.1769 0.6578 0.8374; 0.0846 0.6413 0.5871; 0.1766 0.6598 0.3379; 0.0720 0.6545 0.0913; 0.1153 0.3922 0.8795; 0.1299 0.3824 0.6197; 0.1064 0.3933 0.3747; 0.1293 0.4008 0.1263; 0.1712 0.1491 0.8540; 0.1212 0.1276 0.6017; 0.1638 0.1544 0.3323; 0.0777 0.1672 0.0906"}}, "notes_on_the_results": {"doubts": ["In every method the polar cell lies 37 to 38% of the way from the pure phase to the tetragonal phase, so its piezoelectric constants can be far from an undistorted one's.", "Of two searches for the stress-free polar phase, before any neutral vacancy was added, the less distorted cell was kept, which lay 38% of the way to another phase or variant. The other, at 40%, was 6 meV per formula unit lower in r²SCAN+rVV10.", "The polar phase's ions don't respond linearly to fields of ±1 MV/cm in r²SCAN+rVV10, so its linear values may hold only for much smaller ones.", "In r²SCAN, PBEsol, LDA and HSE06 the tetragonal cell has distorted with the cell's own period, and only 43 to 74% of the Hf and Zr that could have eight bonds keep them. That can halve its permittivity."]}, "run_times": ["one phase's search with PET-MAD, and its r²SCAN+rVV10 relaxations in our DFT code, 6 runs (93 atoms): 1,215 to 8,919 s each on 8 vCPUs (AMD EPYC).", "r²SCAN+rVV10 relaxations and responses to fields and strains, for 3 phases, in our DFT code (93 atoms): 2,934 s on 16 vCPUs (AMD EPYC).", "the phases relaxed again in r²SCAN, in our DFT code, with steps from PET-MAD (93 atoms): 204 s on 8 vCPUs (AMD EPYC).", "r²SCAN relaxations and responses to fields and strains, for 3 phases, in our DFT code (93 atoms): 2,074 s on 16 vCPUs (AMD EPYC).", "the phases relaxed again in PBEsol, in our DFT code, with steps from PET-MAD (93 atoms): 138 s on 8 vCPUs (AMD EPYC).", "PBEsol relaxations and responses to fields and strains, for 3 phases, in our DFT code (93 atoms): 1,213 s on 16 vCPUs (AMD EPYC).", "the phases relaxed again in LDA, in our DFT code, with steps from PET-MAD (93 atoms): 298 s on 8 vCPUs (AMD EPYC).", "LDA relaxations and responses to fields and strains, for 2 phases, in our DFT code (93 atoms): 481 s on 16 vCPUs (AMD EPYC).", "HSE06 relaxations and responses to fields and strains, for 3 phases, in our DFT code (93 atoms): 383 s on one H200."]}